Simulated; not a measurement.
{"formula": "Ti6Co5Pd", "space_group": "Immm", "property": "plasma frequency and Fermi velocity", "method": {"name": "r²SCAN", "program": "The DFT code and BoltzTraP2 26.3.1", "known_error": "In our tests on 28 metals, its plasma frequencies missed the measured ones by 13% in the median and were mostly too high, most of all in the magnets Fe and FeSn, at 1.7 and 2.6 times the measured."}, "notes": ["BoltzTraP2 interpolated the bands from 4232 irreducible k-points. The sums over the Fermi surface are at 300 K, without spin–orbit coupling. The plasma frequency is Drude's, unscreened. All electrons are taken to have one mean free path λ, which isn't calculated. Correlations that make electrons heavier are left out.", "These are the figures of the magnetic order that is given, and can change much with that order.", "The remaining notes are on the crystal's structure and ground state.", "r²SCAN puts the magnetic metals Cr, Fe and Co too low in energy beside many of their compounds, so one that has been made can seem unstable, most of all where that element is among its competing phases.", "r²SCAN can give a metal moments that are too large, or that the real one lacks, and can choose the wrong order."], "structure": {"cell": {"a": 4.272, "b": 6.058, "c": 12.796}, "sites": [["Ti", "4g", 0, 0.2379, 0], ["Ti", "8l", 0, 0.2557, 0.329], ["Co", "2b", 0, 0.5, 0.5], ["Co", "4i", 0, 0, 0.1661], ["Co", "4j", 0.5, 0, 0.3351], ["Pd", "2c", 0.5, 0.5, 0]], "relaxed_in": "r²SCAN", "starting_structure": "a calculated one from the Alexandria database"}, "values": {"plasma_frequency_eV": 3.62, "rms_fermi_velocity_1e5_m_per_s": 3.01, "resistivity_times_mean_free_path_1e-16_ohm_m2": 12.1, "lowest_plasma_frequency_eV": 3.43, "highest_plasma_frequency_eV": 3.86, "resistivity_times_mean_free_path_along_best_axis_1e-16_ohm_m2": 10.3, "resistivity_times_mean_free_path_along_worst_axis_1e-16_ohm_m2": 13.5, "spin_polarisation_of_current_percent": 38}, "ground_state": {"method": "r²SCAN", "program": "dft", "energy_above_hull_meV_per_atom": 37, "magnetic_order": "ferromagnetic"}, "notes_on_the_results": {"notes": ["The plasma frequency is 3.86 eV along b, 3.54 along c and 3.43 along a, with a root mean square of 3.62.", "The resistivity times λ is 10.3 × 10⁻¹⁶ Ω m² along b, 13.0 along c and 13.5 along a, with a harmonic mean of 12.1.", "The mean plasma frequency is 3.00 eV for the majority spin and 2.01 eV for the minority spin, which add in squares. In these sums the two spins have 0.52 and 0.24 states per eV and atom, with root-mean-square velocities of 3.03 and 2.97 × 10⁵ m/s. With one relaxation time, the current's spin polarisation is 38%, in favour of the majority spin."]}, "run_times": {"this_property": ["r²SCAN single point with band energies, 22 runs (12 atoms, 576 k-points, spin-polarised): from 24 s (bands at 364 k-points) to 60 s (bands at 320 k-points) on 16 vCPUs (AMD EPYC), summing to 15 min.", "BoltzTraP2, band interpolation and Boltzmann transport, 4 runs (12 atoms): from 6 s (16 bands, 93 irreducible k-points) to 14 s (17 bands, 1,455 irreducible k-points) on 4 vCPUs (AMD EPYC), summing to 34 s.", "BoltzTraP2, band interpolation and Boltzmann transport (12 atoms, 18 bands, 4,232 irreducible k-points): 63 s on 32 vCPUs (Intel Xeon).", "Together these used 4.5 vCPU-hours."]}}